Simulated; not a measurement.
{"material": "amorphous Hf₈₆Zr₈Al₆ oxide", "family": "amorphous high-κ oxides", "design": {"base": "Hf", "second": "Al", "second_percent": 6, "third": "Zr", "third_percent": 8, "fourth": null, "fourth_percent": 0, "nitrogen": 0}, "nominal_atomic_percent": {"Al": 2.02, "Hf": 28.96, "O": 66.33, "Zr": 2.69}, "method": "The learned potential PET-MAD-S 1.6 cooled 6 melts of about 100 atoms (starting temperature 4200 to 4400 K) at 93 to 97 K/ps, with its pressure corrected to DFT's, to 45% of their starting temperature, and then to 300 K in a few ps. r²SCAN+rVV10 then relaxed each glass's atoms and volume at 0 K. Springs kept the hot anions from pairing. So fast a quench leaves more disorder than a real glass has, and the composition may really crystallise or unmix. VASP then calculated the cells in r²SCAN+rVV10 at one k-point, without spin. A cell counts as relaxed if no force is over 0.15 eV/Å. A learned potential proposes how the ions follow a strain or a field, and directions in which it slides are pinned. That can leave one cell's modulus a fifth too high. The moduli are Voigt's averages, an upper bound. Neighbours are counted within 1.32 times the cation's usual distance to its three nearest anions, and their means are over the cations. The mean bond length averages each kind of bond's median. The formation energy is from the elements' crystals and molecules, whose runs had their own cutoff and k-meshes, with no correction. The electrons' responses are plain r²SCAN's. The spectrum is of independent electrons on a finer mesh, with the empty bands raised by HSE06's shift. Tauc's line is fitted where α is 30,000 to 200,000 per cm, and no gap is given where it ends well below the cells' lowest transitions. The index is at 633 nm, from ε∞ in a finite field, with that spectrum's dispersion.", "check_against_measurements": {"summary": "Against measurements on dense films and bulk glasses of oxides and oxynitrides, this method's mean error, and its root-mean-square error in a change, were: density 1% low and 5% (45 cases); Young's modulus 18% low and 21% (29 cases); index 1% high and 3% (34 cases); dielectric constant κ 3% low and 37% (76 cases); Tauc gap 13% low and 23% (31 cases, and 1 with no value). Over amorphous materials of all sorts, they were 1% high and 2% for 50 bond lengths, and 1% high and 13% for 53 coordination numbers. No formation energy or thermal conductivity was compared.", "properties": {"density": {"bar": "met", "least_change_taken_as_resolved": "12%"}, "Young's modulus": {"bar": "missed, with an error in a change of 21% (23% among films), against a bar of 11% and 64% for predicting no change", "least_change_taken_as_resolved": "26%"}, "refractive index": {"bar": "missed, with an error in a change of 4.1% among films, against a bar of 3.5% and 19% for predicting no change", "least_change_taken_as_resolved": "7%"}, "dielectric constant κ": {"bar": "missed, with an error in a change of 37% (45% among films), against a bar of 15% and 90% for predicting no change", "least_change_taken_as_resolved": "57%"}, "Tauc gap": {"bar": "missed, with an error in a change of 23%, against a bar of 9% and 39% for predicting no change", "least_change_taken_as_resolved": "26%"}, "mean bond length": {"bar": "missed, with an error in a change of 2.7% among films, against a bar of 2% and 22% for predicting no change", "least_change_taken_as_resolved": "4%"}, "mean coordination number": {"bar": "missed, with an error in a change of 13% (15% among films), against a bar of 10% and 69% for predicting no change", "least_change_taken_as_resolved": "17%"}}}, "density_g_per_cm3": {"mean": 9.047, "standard_error": 0.057, "cells": 6}, "youngs_modulus_gpa": {"mean": 153.471, "standard_error": 4.299, "cells": 6}, "refractive_index": {"mean": 2.099, "standard_error": 0.005, "cells": 4}, "static_dielectric_constant": {"mean": 19.87, "standard_error": 0.797, "cells": 4}, "tauc_gap_ev": {"mean": 5.417, "standard_error": 0.055, "cells": 4}, "mean_coordination": {"mean": 6.411, "standard_error": 0.043, "cells": 6}, "mean_bond_length_angstrom": {"mean": 2.096, "standard_error": 0.002, "cells": 6}, "formation_energy_ev_per_atom": {"mean": -3.7, "standard_error": 0.003, "cells": 6}, "reuss_lower_bound_on_youngs_modulus_gpa": 137.95, "neighbours": {"Al": {"O": {"number": 4.75, "median_distance_angstrom": 1.83}}, "Hf": {"O": {"number": 6.466, "median_distance_angstrom": 2.104}}, "O": {"Al": {"number": 0.143, "median_distance_angstrom": 1.83}, "Hf": {"number": 2.827, "median_distance_angstrom": 2.104}, "Zr": {"number": 0.284, "median_distance_angstrom": 2.16}}, "Zr": {"O": {"number": 7.062, "median_distance_angstrom": 2.16}}}, "spectrum": {"note": "Near and below the gap it includes the defect states that so fast a quench leaves.", "photon_energy_ev": [4.4, 4.9, 5.4, 5.9, 6.4, 6.9, 7.4, 7.9, 8.4], "epsilon_2": [0.0, 0.0, 0.029, 0.32, 1.124, 2.507, 4.014, 5.069, 5.58]}, "notes_on_the_results": {"remarks": ["HSE06's highest filled and lowest empty levels at Γ, which may be a defect's, lie 5.42, 5.36, 5.03, 5.27 eV apart in the cells. It puts the six levels on each side of the gap 1.12 eV further apart, on average, than r²SCAN does.", "Tauc's line is fitted to the cells' mean r²SCAN spectrum of independent electrons, raised by that much, where α is 30,000 to 200,000 cm⁻¹. α first reaches 10,000 cm⁻¹ at 5.65 eV and 100,000 cm⁻¹ at 6.30 eV.", "The cells' own indices are 2.084, 2.101, 2.111, 2.098, and those cells' mean density is 9.032 g/cm³."]}, "run_times": ["melt and quench on the learned potential PET-MAD-S 1.6 (with VASP's single points, to correct its pressure), 6 runs (98 to 101 atoms): 4,024 to 8,072 s each on 4 vCPUs (AMD EPYC, Intel Xeon).", "r²SCAN+rVV10 relaxation in VASP, 6 runs (98 to 101 atoms): 285 to 1,090 s each on 16 vCPUs (AMD EPYC, Intel Xeon).", "r²SCAN response to a field in VASP, 4 runs (98 to 101 atoms): 1,479 to 1,903 s each on 16 vCPUs (AMD EPYC).", "r²SCAN+rVV10 force constants in VASP, 4 runs (98 to 101 atoms): 327 to 826 s each on 16 vCPUs (AMD EPYC).", "r²SCAN+rVV10 elastic constants in VASP, 6 runs (98 to 101 atoms): 812 to 1,308 s each on 16 vCPUs (AMD EPYC, Intel Xeon).", "HSE06 levels in VASP, 4 runs (98 to 101 atoms): 207 to 326 s each on 16 vCPUs (AMD EPYC).", "r²SCAN optical spectrum in VASP, 4 runs (98 to 101 atoms): 555 to 800 s each on 16 vCPUs (AMD EPYC, Intel Xeon)."]}